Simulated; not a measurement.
{"formula": "CuMg30ZnO32", "space_group": "P4/mmm", "property": "Bader charges", "method": {"name": "r²SCAN+U (U = 3 eV on Cu), with Bader's analysis of the density", "program": "our DFT code", "known_error": "In our tests on over 100 crystals, our DFT code's and VASP's mean charges of an element differed by 0.01 e in the median, and by about 0.3 e at most, in perchlorates, where our DFT code's match a calculation with all the electrons."}, "notes": ["Sites are numbered by element in the order of the structure's list, and are given only where an element's atoms differ by 0.05 e or more.", "A Bader charge is not an oxidation state: in a salt it's usually smaller, and in an alloy it also counts how the atoms share the space.", "Our own script averages the atoms' charges, and gives any maximum of the density on a bond between two like atoms of a non-metal or metalloid to those atoms.", "The remaining notes are on the crystal's structure and ground state.", "In our tests on ten oxides and oxychlorides of divalent Cu, the gap in r²SCAN with a U missed measured ones by 0.4 eV on average, and was from 1.0 too narrow to 0.4 too wide.", "r²SCAN+U can choose the wrong magnetic order, or give one to a crystal that really has none."], "caution": "The crystal's structure or ground state is in some doubt; see the notes after the results.", "values": {"mean_charges_e": {"Cu": 1.16, "Mg": 1.74, "Zn": 1.3, "O": -1.71}, "charges_of_unlike_sites_e": {"O1": -1.56, "O2": -1.74, "O3": -1.74, "O4": -1.67, "O5": -1.66, "O6": -1.74, "O7": -1.74, "O8": -1.74}, "mean_basin_volumes_Å3": {"Cu": 8.7, "Mg": 4.4, "Zn": 8.6, "O": 13.9}}, "structure": {"cell": {"a": 8.428, "c": 8.389}, "sites": [["Cu", "1a", 0, 0, 0], ["Mg", "1c", 0.5, 0.5, 0], ["Mg", "1d", 0.5, 0.5, 0.5], ["Mg", "2e", 0, 0.5, 0.5], ["Mg", "2f", 0, 0.5, 0], ["Mg", "4j", 0.2495, 0.2495, 0], ["Mg", "4k", 0.2498, 0.2498, 0.5], ["Mg", "8s", 0.2504, 0, 0.248], ["Mg", "8t", 0.25, 0.5, 0.2498], ["Zn", "1b", 0, 0, 0.5], ["O", "2g", 0, 0, 0.2396], ["O", "2h", 0.5, 0.5, 0.2505], ["O", "4i", 0, 0.5, 0.2514], ["O", "4l", 0.2573, 0, 0], ["O", "4m", 0.2499, 0, 0.5], ["O", "4n", 0.2508, 0.5, 0], ["O", "4o", 0.2498, 0.5, 0.5], ["O", "8r", 0.2494, 0.2494, 0.2502]], "relaxed_in": "r²SCAN+U (U = 3 eV on Cu)", "starting_structure": "a calculated one from the Materials Project"}, "ground_state": {"method": "r²SCAN+U", "program": "our DFT code", "energy_above_hull_meV_per_atom": 9, "magnetic_order": "ferromagnetic", "kind_of_order_is_decided_in_this_method": false}, "notes_on_the_results": {"notes": ["The remaining notes are on the crystal's structure and ground state.", "The magnetic order is undecided, since the lowest states are too close to rank with confidence. The spins lie 8.4 Å or more apart and hardly couple, so they would be paramagnetic at all but the lowest temperatures.", "The gap depends on the order: in r²SCAN+U and on the same k-points, another state, with opposed spins and no net moment, has a gap that is 0.06 eV wider."]}, "run_times": {"this_property": ["Our DFT code, r²SCAN+U single point with Bader charges (64 atoms, 150 k-points, spin-polarised): 79 s on 16 vCPUs (AMD EPYC)."]}}